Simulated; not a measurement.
{"formula": "WMoO6", "space_group": "R3m", "property": "spin–orbit splittings at the band edges", "method": {"name": "r²SCAN with spin–orbit coupling", "program": "dft", "known_error": "In our tests on 11 semiconductors with no atom heavier than tellurium, r²SCAN's split-off energies were typically 5% under the measured ones (in Carrier and Wei, arXiv:cond-mat/0403409), while its gaps are usually too narrow, and its spin splittings have had only one test against measurement (Sakano et al., arXiv:1205.3005)."}, "notes": ["The bands, and so the gap, were made self-consistent with spin–orbit coupling, with no atom moved.", "Coordinates of k are in the reciprocal axes of the conventional cell.", "The remaining notes are on the crystal's structure and ground state.", "The gap in r²SCAN is typically 20 to 30% too narrow, by our tests."], "values": {"r²SCAN_gap_without_the_coupling_eV": 2.35, "r²SCAN_gap_with_the_coupling_eV": 2.25, "valence_top_at": "Γ", "conduction_bottom_at": "near k = (0, 0.17, 0.08)", "valence_spin_splitting_meV": 0, "valence_spin_splitting_coefficient_α_eV_Å": "under 0.05", "conduction_spin_splitting_meV": 160}, "structure": {"cell": {"a": 5.403, "c": 13.37}, "sites": [["W", "3a", 0, 0, 0], ["Mo", "3a", 0, 0, 0.4995], ["O", "9b", 0.1656, 0.8344, 0.6045], ["O", "9b", 0.1663, 0.8337, 0.1048]], "relaxed_in": "r²SCAN", "starting_structure": "a calculated one from the Alexandria database"}, "ground_state": {"method": "r²SCAN", "program": "dft", "energy_above_hull_meV_per_atom": 23, "magnetic_order": "none"}, "notes_on_the_results": {"notes": ["Without the coupling, the valence edge at Γ has three levels within 57 meV. With it, the second pair of levels there lies 53 meV lower than the first, and the third 67 meV lower. The closest fit to one threefold level has a split-off energy of 19 meV. That doesn't count as a value, since unrelated levels can fit so small an energy by chance.", "Without the coupling, the conduction edge isn't a threefold level that lies clear of the other bands, so it gets no split-off energy.", "Spins at the valence edge: the band's two branches lie within 1 meV of each other. Near Γ they have no splitting that is linear in k, or one with a coefficient under 0.05 eV Å.", "Spins at the conduction edge: the band's two branches lie 162 meV apart. The edge is a valley away from the k-points at which time reversal makes them meet, so it has no linear coefficient. Of such points the band comes nearest to the edge at Γ, 114 meV higher, near which its branches part by 2αk, with α of 0.23 eV Å along [0 0 1] and next to nothing across it.", "The remaining notes are on the crystal's structure and ground state.", "Another structure of this formula, one from our own calculations in space group Pmn2_1, lies 19 meV per atom below the crystal."]}, "run_times": {"this_property": ["r²SCAN+SOC single point with band energies (8 atoms, 108 k-points, with a search for the band edges over many further k-points): 11 s on 16 vCPUs (AMD EPYC)."]}}